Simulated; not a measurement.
{"formula": "ZrMo2", "space_group": "Fd-3m", "property": "phonon-limited electrical resistivity", "method": {"name": "Harmonic phonons and their coupling to the electrons by linear response in r²SCAN, without spin–orbit coupling, and then the Boltzmann equation, whose result our own script scales to the converged plasma energy", "program": "dft", "known_error": "In our tests it gave 0.35 to 1.6 times the measured resistivities of 37 compounds, and typically 0.85 times."}, "notes": ["The mesh of phonons stands for a supercell 13 Å wide. The electrons' smearing of 0.4 eV, with which the phonons were calculated, can hide a weak charge-density wave. For the sums over the Fermi surface, the phonons and their coupling were interpolated onto a much denser mesh.", "The wire is a square one along an edge of the cubic cell, whose walls scatter every electron diffusely. Wires in other directions may differ: in our two tests on cubic metals, they gave up to 7% more in NiAl, and about twice as much in ReO₃.", "In our tests on 20 superconductors, λ in r²SCAN was typically 1.5 times the value inferred from experiment."], "caution": "Some of these results are doubtful; see the notes after them.", "structure": {"origin_choice": 2, "cell": {"a": 7.597}, "sites": [["Zr", "8a", 0.125, 0.125, 0.125], ["Mo", "16d", 0.5, 0.5, 0.5]], "relaxed_in": "r²SCAN", "starting_structure": "a measured one from the Crystallography Open Database"}, "values": {"resistivity_300K_microohm_cm": 13, "resistivity_rise_300K_percent_per_K": 0.37, "resistivity_77K_microohm_cm": 1.7, "resistivity_of_8nm_wire_along_best_of_three_axes_300K_microohm_cm": 29, "current_weighted_mean_free_path_300K_nm": 10, "drude_lifetime_300K_fs": 15, "electronic_thermal_conductivity_by_wiedemann_franz_300K_W_per_m_K": 56, "plasma_energy_eV": 5.1, "root_mean_square_fermi_speed_1e6_m_per_s": 0.6, "states_of_both_spins_at_fermi_level_per_eV_per_atom": 0.5, "electron_phonon_coupling_lambda": 0.29, "transport_electron_phonon_coupling": 0.3, "phonon_energy_below_which_half_of_the_transport_coupling_lies_meV": 21, "phonon_energy_below_which_half_of_the_resistivity_at_77K_lies_meV": 19}, "ground_state": {"method": "r²SCAN", "program": "dft", "energy_above_hull_meV_per_atom": 0, "magnetic_order": "none"}, "notes_on_the_results": {"notes": ["In μΩ cm, the resistivity is 1207 times the transport coupling, λ_tr, over the square of the plasma energy in eV, times 0.95 for how fully 300 K excites the phonons, and times 0.99 for the rest: the current favours the states that scatter least, and the bands change within kT of the Fermi level. The rise with temperature and the value at 77 K are by Ziman's formula, which at 77 K lay 10 to 80% above the full Boltzmann equation in our tests.", "The mean free path isn't scaled to the converged plasma energy, and its convergence with the mesh for the Fermi surface wasn't checked. With an eighth of the points on the mesh for the Fermi surface, the resistivity comes out within 1%, and the wire's differs by under 1%. The full mesh's density of states is within 3% of the converged one. The phonons' own mesh wasn't refined. At q = (0.5, 0.5, 0.5) in the reciprocal axes of the cell that is given, where a distortion would double the primitive cell, the phonons are merely interpolated, so an instability there could be missed.", "The remaining notes are on the crystal's structure and ground state.", "Learned potentials relaxed some other structures of this formula and put them higher, and DFT didn't calculate them, so one may still be lower."]}, "run_times": {"this_property": ["r²SCAN single point, 2 runs (6 atoms): 4 s (5×5×5 k-mesh) and 7 s (9×9×9 k-mesh) on 4 vCPUs (AMD EPYC).", "r²SCAN relaxation (6 atoms, 7×7×7 k-mesh, 2 steps): 6 s on 4 vCPUs (AMD EPYC).", "r²SCAN DFPT electron–phonon coupling with its ground state, Boltzmann resistivity and Eliashberg equations (6 atoms, 432 k-points, 16-point q-mesh, 8,192-point fine k- and q-mesh): 13 min on 16 vCPUs (AMD EPYC).", "Together these used 3.5 vCPU-hours."]}}